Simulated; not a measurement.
{"film": "TaN", "face": "ε-TaN(10-11)", "precursor": "TaI5", "co_reactants": ["(CH3)3CNH2"], "about": "A calculated cycle of thermal atomic layer deposition (ALD), in growth on one face of the film itself, so it says nothing of nucleation on another material. Its values are calculated, and use a measurement only where they say so. The precursor and the process may never have been tried, and volatility wasn't calculated. * marks an adsorbed species, (g) a gas and (s) a solid. Formulas show which atoms are joined, and no multiple bonds.", "caveat": "In rev-vdW-DF2's tests of this slab with Cl, CO and an adatom, a finer k-mesh than the energies' moved an energy of adsorption by up to 0.02 eV (0.7%), a wider cell (where the site was the same) by 0.006 eV (0.3%), and more held layers by 0.03 eV (1.1%), where the percentages are of those energies' mean size. Vibrations are taken on a rigid slab, so by the reduced mass the stretch of a bond to one of its N, other than H's, can be a quarter or more too low. The film is taken to be this form of the crystal, though it may grow in another, or be amorphous.", "series": ["Thermal ALD on ε-TaN(10-11) with (CH3)3CNH2, in which the metal's precursor changes", "Thermal ALD on ε-TaN(10-11) from TaI5, in which the co-reactant changes", "Thermal ALD from TaI5 and (CH3)3CNH2, in which the film or its face changes"], "conditions": "TaI5 at 10 Pa for 2 s, then (CH3)3CNH2 at 100 Pa for 10 s, each followed by 5 s in vacuum.", "method": {"slab": "The slab was cut from the crystal at rev-vdW-DF2's lattice (a = 5.210, c = 2.913 Å), and is 9.2 Å thick, with its lowest 58% of atoms held and N outermost. In rev-vdW-DF2 it had the lowest surface energy of 12 endings with the film's own formula, of 4 low-index faces that aren't polar, each in its smallest cell.", "dft": "Plane-wave PAW DFT in our DFT code. Each adsorbed fragment and each step was calculated alone on a slab about 11 to 14 Å wide. Learned potentials proposed poses and paths, and rev-vdW-DF2 gave the structures and the adsorbates' harmonic vibrations. r²SCAN+rVV10, optB88-vdW and RPBE are single points on those. optB88-vdW is close kin to rev-vdW-DF2, so their agreement shows little. RPBE has no dispersion, and can leave a molecule unbound on those structures, which acts as a false barrier to its landing, so its kinetics means little for bulky precursors.", "network": "The steps were listed by rule: the loss of each ligand, the scissions of small fragments, chosen transfers of H and of ligands, and the ways to volatile products. A step outside that list may be faster. A metal complex or silane that any of our cycles doses is taken only in the pose in which it lands, even where a step makes it on the face. Some have a form that is lower by 0.2 to about 2 eV, so such a step can be far too slow. A larger ligand breaks down only by the one or two routes that a rough search with the learned potential PET-MAD found easiest, and takes H in one order. That choice matters: for one Ru precursor, adding other cycles' carbon fragments cut the growth 7 to 600 times, and the precursor's own deposition thousands of times. On a nitride the metal can also take one NH3, or a fragment of it, which may have fewer H as ligands leave. It keeps that while its other ligands leave in one assumed order. The metal and its N then join a nitride as at a kink, bare or with one adsorbed O, or in the further run with one halogen, and nitrides can grow in every run. No N bridges two adsorbed metal atoms, and the slab's own N can be bonded to, but leaves only by way of the solid. An amine or a hydrazine gives the metal N only by breaking on the face. For crowding, species with only N, H and the metal count as a co-reactant's, whichever reactant brought their N.", "rates": "Harmonic transition-state theory, on the adsorbates' own modes less a saddle's lowest, with those under 50 cm⁻¹ raised to that, and ideal gases with their full entropy. There's no tunnelling, and equivalent paths count once. Diffusion and a molecule's landing in its adsorbed state are assumed to have no barrier. An atom joins or leaves a solid, with no barrier, as a bare adatom. On a flat face a lone one usually lies well above the solid, so the last ligand may leave more easily at a real step or island. A metal atom can also do so with one of the face's O, as at a kink, and in a further run with one halogen. Either can give etching, which may or may not be real. Where DFT's layers of a compound film's own elements, or of Al or Zn, gather into islands, atoms also pass straight between those and the solids, which can speed etching as well as growth, though a step's values are a lone adatom's. Other atoms first have to leave theirs.", "simulation": "Our own mean-field rate equations, with 15 sites a nm² and nothing fitted to measurements, ran from the clean face for up to 100 cycles. Residues can go on building up for thousands, so even a growth that isn't marked as still changing may later fall, or stop. By-products never return, one with a metal, Si or B but no C or H leaves no faster than its vapour pressure in that functional allows (where it isn't also a reactant, and the calculated solids and 100 Pa of O2 can make it up; RPBE's is often many powers of ten above the others', and can give false etching), and the face keeps its structure. In a cycle, residues stay on top and block the face, and a solid that their chemical potentials favour is only noted. The precursor was also run by itself, on the steps that all its cycles on this face share, and once more with its metal's carbides, nitrides, oxides and phosphides free to grow and one atomic layer of the film within reach. Any carbon of its own can also become graphite, with no barrier, in a third such run, and in no other. In those three its own O, and its N except on a nitride, are crowded as its other fragments are. No other solid has a surface of its own, so the model can miss the growth of an oxide that ends a real window. The cycles ended sooner only where they repeated exactly, or were very slow to integrate. Any others are marked as still changing if their deposit varied by over 5% plus 0.005 atoms a nm² in the last 30, unless they swing. A swing's mean can depend on the time steps. The metal and each calculated compound of the film's two elements can grow, with no barrier to nucleation or to mixing, though a bare metal atom reaches a compound only through its pure solid, and one atomic layer of the earlier film can react in each cycle, or in the whole of a reactant's run by itself. Many windows rest on that depth. Bare foreign adatoms that are under 1e-20 a site name no solid, unless the face also holds islands of them, or bare carbon chains.", "crowding": "A fragment's binding weakens as in DFT's layers of it, or of one with the same two or more atoms other than H, and steeply beyond the densest, which a small cell can make too sharp for a large ligand. Any other, and NH3, is raised by the layer's spreading pressure times its van der Waals footprint, and if it's volatile by at most its binding. Any attraction in DFT's layers is left out, unless single atoms gather into islands. A gas with a calculated vapour pressure counts as volatile above 1e-4 Pa, a sharp switch that can itself start or stop the growth. Only this cycle's own layers lend their curves, so another cycle on this face may crowd the same fragment differently. A molecule that may lie on top of the layer takes almost no room, so one that evaporates slowly can pile up past a layer. A metal complex's saddle is raised as its reactants are, and any other by the mean of its two sides. There are no hydrogen bonds between unlike species, so NH3 and H2O are hindered too much. In 5678 of our rev-vdW-DF2 calculations of a fragment or a saddle in a layer of another, made after this rule was chosen, the mean rise was 0.52 eV, and 0.80 eV by this rule, whose mean error was 0.50 eV (77% of the rises' mean size). 40% of those layers were of O, CO, Cl or F, and 75% on pure metals. A full layer can jam, since a step's products need their whole size in it, which can give a false lack of growth. Growth can be very sensitive to those sizes: making one residue 7% smaller cut one cycle's a hundredfold, and giving fragments that differ only in H their own sizes, in place of one, moved some onsets by over 200 K, in several functionals alike. The model also assumes that H crowds only H, that bare metal atoms crowd only each other, that a co-reactant's own O, N, halogen, Si, B, Al or Zn species crowd only each other (but for O beside a halide or oxide precursor), and that all the rest crowd each other. In DFT's layers those groups do crowd each other. The assumption stands in for a real layer's defects and for reactions on top of it, so the groups' amounts can add up to more than a real face holds. One further run has a single group. Where a layer was calculated in two cells, and its lone fragment binds more strongly in the wider one than in the narrower, that gain is left out, as is any smaller repulsion."}, "checks_against_measurements": ["This model missed our pass mark against published processes (70% of each outcome right, and temperatures within 50 K, better than guessing their median and 75% in order). So did an earlier version, whose cases guided its changes. It ran at its own doses, on flat faces, and is fitted to no case, but wasn't built blind to any. Growth counted, self-limited or not, at any temperature that the paper tried, unless one foreign solid stayed favoured. The figures are rev-vdW-DF2's. Its new cases are too few for a pass. Of 6 processes that grew the metal, it grew it in 3, but all of those are just old cases with one more dose. In 6 that grew an oxide or a nitride, it grew no metal, but nothing else either. For 7 precursors, its temperatures of decomposition were a mean 219 K from the published ones (42% of the absolute temperature; +162 K with its sign), or 120 K (23%; +40 K) if their carbon can become graphite, against 85 K for guessing their median. Many of the published ones are only upper bounds, and one is disputed. On the old cases, which are no test of the changes, it grew the metal in 19 of the 24 that did (RPBE in 4, and rev-vdW-DF2 in 2 if every adsorbate crowds every other), and wrongly in 3 of the 11 that didn't. It was off by 78 K (16%; +58 K) in 18 lowest reported temperatures of growth, against 47 K for guessing, and by 267 K (50%; +255 K) in 8 of decomposition, or 126 K (24%; +37 K) with graphite, against 86 K. Temperatures outside 50 to 650 °C count as those ends, and without graphite 9 of the 15 precursors didn't decompose below 650 °C. Most of the processes that grew the metal burn the ligands of Ru, Rh or Ir, and none confirms the model's growth from a chloride, or of a silicide or an aluminide.", "The model also missed our pass mark on published processes for Co, Cu, Ni, Pt, W and four nitrides, with no silicide or aluminide among them. They were listed beforehand, but the model was then changed after runs on closely related cycles, and a few weren't calculated. In rev-vdW-DF2 it grew the metal in 13 of 15 that did (7 if every adsorbate crowds every other, and 4 in RPBE), though two of those were only a Cu precursor's own decomposition. The count stayed at 13 until more of nitrogen's steps were added, which made it 14, but that came after these results had been seen, so the gain is no test. It grew the metal in just 2 of 12 more that had been set aside as poorer tests. It grew a conducting nitride in 2 of 10 that did, and only from 450 °C. Of 28 that gave an oxide, another nitride or nothing, it wrongly grew the conductor in 11 (4 with that crowding), and nothing in 14. With O₂ or O₃ as the only co-reactant, all 12 processes of Co, Cu, Ni and W really gave oxides, but it gave the metal in 7. It was off by a mean 122 K (23% of the absolute temperature; +89 K with its sign) in 11 lowest reported temperatures of growth, most of all on the nitrides, against 79 K for guessing their median. In 11 temperatures of decomposition, many only bounds and none on Cu or Ni, it was off by 264 K (51%; +264 K), or 135 K (26%; +84 K) with graphite, against 66 K. Those figures count as 650 °C the 2 that didn't grow below that, and the 7 that didn't decompose (1 with graphite).", "Against the tabulated enthalpies of 26 whole reactions of 12 precursors (halides, carbonyls and RuO₄), for each molecule of precursor, the mean absolute error was 1.57 eV (47% of the mean size) in rev-vdW-DF2, 1.59 (47%) in r²SCAN+rVV10, 1.94 (57%) in optB88-vdW and 1.76 (52%) in RPBE. Every one was too far uphill in every method, so the methods' spread doesn't show this error. VASP repeated three of them in all but RPBE, and was a further 0.05 to 0.36 eV uphill (2% to 13% of the error). In rev-vdW-DF2, 93 differences between them of over 0.3 eV (5.1 on average) were 15% off, and 95% had the right sign. So rev-vdW-DF2 missed our pass mark (0.5 eV and 15%). For 3 that burn two precursors' ligands, the mean absolute error was 5.53 eV (8.9% of the mean size) in rev-vdW-DF2, 4.46 (7.1%) in r²SCAN+rVV10, 5.67 (9.1%) in optB88-vdW and 4.88 (7.8%) in RPBE. So rev-vdW-DF2 missed our pass mark (the same).", "Against 15 barriers of small molecules on Ru, Rh, Ir and NiAl, derived from measurements (three are those of functionals that match molecular beams, one of them RPBE), the mean absolute error was 0.41 eV (46% of the mean size) in rev-vdW-DF2, 0.50 (55%) in r²SCAN+rVV10, 0.35 (39%) in optB88-vdW and 0.16 (18%) in RPBE. On average rev-vdW-DF2 put the 7 from the gas 0.56 eV (77%) too low, the 5 splittings on the surface 0.29 eV (31%) too low and the 3 recombinations 0.28 eV (22%) too high. In rev-vdW-DF2, 29 differences between them of over 0.2 eV (0.87 on average) were 58% off, and 86% had the right sign. So rev-vdW-DF2 missed our pass mark (0.2 eV and 25%, with differences under 50% off and 85% right in sign). RPBE met it. Trends between faces are barely tested. No measured case had a halogen, a precursor or a large ligand, or was on Mo or a silicide.", "Against 9 binding energies of H, O and small molecules on Ru, Rh and Ir, derived from measurements, the mean absolute error was 0.33 eV (29% of the mean size) in rev-vdW-DF2, 0.49 (43%) in r²SCAN+rVV10, 0.33 (29%) in optB88-vdW and 0.29 (25%) in RPBE. In rev-vdW-DF2, all of them were too strong. RPBE's error is mostly that of NH₃ and two alkanes, which it binds too weakly or not at all. In rev-vdW-DF2, 7 differences between them of over 0.2 eV (0.61 on average) were 25% off, and 100% had the right sign. So rev-vdW-DF2 missed our pass mark (0.2 eV and 25%, with differences under 50% off and 85% right in sign). Trends between faces are barely tested. No measured case had a halogen, a precursor or a large ligand, or was on Mo or a compound."], "this_network": {"fragments": 114, "steps": {"with a saddle": 170, "with no saddle on their lowest proposed path": 10, "with an estimated top": 30, "dropped, since a fragment of theirs falls apart by itself": 5, "left out for want of a value": 4}, "layers": 13, "left_out": ["Ta(NH2)I5* → Ta(HI)(NH)I4*", "Ta(NH2)I5* + H* → Ta(NH2)I4* + HI*", "TaNI4* → TaI4* + N*", "Ta(NH2)I2* → Ta(HI)(NH)I*"]}, "how_steps_are_given": "Each functional's list is the reaction energy and the barrier (electronic, in eV), and log10 of the rate constant per second at 200, 300 and 400 °C. All are for the bare face, and count from reactants that lie apart, so crowding changes them. A rate is the constant times each reactant's coverage, and a landing's is for one site at its dose's pressure. The bonds and the prefactor are rev-vdW-DF2's, and the prefactor goes with the electronic barrier at 300 °C. The lists of fastest steps rank only scissions, chosen transfers and desorption, and not additions or most other reverse steps, which may be faster.", "cycle": {"simulation": "rev-vdW-DF2's at 400 °C", "outcome": "no growth of TaN, with solid C favoured", "route": "A closed route for one unit of film, which doesn't run at any useful rate. It's pieced together from the commonest steps in any of that simulation's cycles, with a preference for taking up a co-reactant and for ordinary by-products.", "net": {"reaction": "TaI5(g) + (CH3)3CNH2(g) → TaN(s) + 1/4 CH3C(CH2)CH3(g) + CH2CCH2(g) + 5 HI(g)", "electronic energy, and free energy at 200, 300 and 400 °C with each gas at 1 bar, in eV": {"rev-vdW-DF2": [4.5, 0.88, 0.29, -0.3], "r²SCAN+rVV10": [4.9, 1.28, 0.69, 0.1], "optB88-vdW": [4.67, 1.04, 0.46, -0.13], "RPBE": [4.43, 0.8, 0.22, -0.37]}, "agreement": "The functionals agree on the sign at 300 °C, where they differ by up to 0.47 eV, or 113% of its mean size."}, "doses": [{"dose": "TaI5", "sum": "2/3 TaN(s) + TaI5(g) + N* → 5/3 TaNI3*", "steps": [{"step": "TaI5(g) → TaI2* + 3 I*", "note": "No minimum was found for TaI5*, whose pieces stand for it.", "rev-vdW-DF2": [-8.53, 0.0, 3.5, 3.4, 3.4], "r²SCAN+rVV10": [-9.21, 0.0, 3.5, 3.4, 3.4], "optB88-vdW": [-8.49, 0.0, 3.5, 3.4, 3.4], "RPBE": [-6.08, 0.0, 3.5, 3.4, 3.4]}, {"step": "TaI2* + N* → TaNI2*", "rev-vdW-DF2": [-0.96, 0.46, 7.9, 8.7, 9.3], "r²SCAN+rVV10": [-1.15, 0.5, 7.5, 8.5, 9.1], "optB88-vdW": [-1.06, 0.44, 8.1, 8.9, 9.5], "RPBE": [-1.18, 0.5, 7.5, 8.4, 9.1], "bonds_at_the_saddle": "Ta–N 3.39 Å", "log10_prefactor": 12.8}, {"step": "TaNI2* + I* → TaNI3*", "times": "5/3", "rev-vdW-DF2": [0.57, 0.57, 5.9, 7.0, 7.7], "r²SCAN+rVV10": [0.67, 0.67, 4.9, 6.1, 7.0], "optB88-vdW": [0.6, 0.6, 5.6, 6.7, 7.5], "RPBE": [0.55, 0.55, 6.2, 7.2, 8.0], "bonds_at_the_saddle": "Ta–I 3.37 Å", "log10_prefactor": 12.0}, {"step": "TaN(s) → TaN*, as at a kink, with no saddle by assumption", "times": "2/3", "reaction_energy_eV": {"rev-vdW-DF2": 1.39, "r²SCAN+rVV10": 1.53, "optB88-vdW": 1.29, "RPBE": 1.14}}, {"step": "TaN* + I* → TaNI*", "times": "2/3", "rev-vdW-DF2": [0.08, 0.32, 9.0, 9.6, 10.0], "r²SCAN+rVV10": [0.05, 0.3, 9.2, 9.8, 10.2], "optB88-vdW": [0.14, 0.29, 9.3, 9.8, 10.2], "RPBE": [-0.12, 0.25, 9.7, 10.2, 10.5], "bonds_at_the_saddle": "Ta–I 3.04 Å", "log10_prefactor": 12.4}, {"step": "TaNI* + I* → TaNI2*", "times": "2/3", "rev-vdW-DF2": [0.14, 10.4, 10.7, 10.9], "r²SCAN+rVV10": [0.11, 0.19, 10.1, 10.5, 10.7], "optB88-vdW": [0.08, 0.16, 10.4, 10.7, 10.9], "RPBE": [0.15, 0.34, 8.5, 9.2, 9.6], "bonds_at_the_saddle": "Ta–I 3.95 Å", "log10_prefactor": 12.2}]}, {"dose": "(CH3)3CNH2", "sum": "5/3 TaNI3* + (CH3)3CNH2(g) → 5/3 TaN(s) + 1/4 CH3C(CH2)CH3(g) + CH2CCH2(g) + 5 HI(g) + N*", "steps": [{"step": "(CH3)3CNH2(g) → (CH3)3CNH2*", "rev-vdW-DF2": [-1.96, 0.0, 5.0, 4.9, 4.9], "r²SCAN+rVV10": [-2.16, 0.0, 5.0, 4.9, 4.9], "optB88-vdW": [-2.07, 0.0, 5.0, 4.9, 4.9], "RPBE": [-1.05, 0.0, 5.0, 4.9, 4.9]}, {"step": "(CH3)3CNH2* → (CH3)3CNH* + H*", "times": "3/4", "rev-vdW-DF2": [-1.09, 0.82, 6.1, 7.3, 8.2], "r²SCAN+rVV10": [-1.16, 0.86, 5.7, 7.0, 7.9], "optB88-vdW": [-1.12, 0.85, 5.7, 7.0, 7.9], "RPBE": [-0.76, 0.87, 5.5, 6.8, 7.8], "bonds_at_the_saddle": "N–H 1.35 Å", "log10_prefactor": 14.5}, {"step": "(CH3)3CNH2* → CH3C(CH3)CH3* + NH2*", "times": "1/4", "note": "In DFT further bonds parted beyond its top.", "rev-vdW-DF2": [-0.98, 1.18, 2.8, 4.8, 6.1], "r²SCAN+rVV10": [-1.14, 1.28, 1.7, 3.8, 5.3], "optB88-vdW": [-1.01, 1.13, 3.4, 5.2, 6.5], "RPBE": [-0.53, 1.23, 2.4, 4.4, 5.8], "bonds_at_the_saddle": "C–N 2.50 Å", "log10_prefactor": 15.1}, {"step": "(CH3)3CNH* → (CH3)3CN* + H*", "times": "3/4", "rev-vdW-DF2": [-0.91, 0.75, 6.6, 7.7, 8.5], "r²SCAN+rVV10": [-0.96, 0.77, 6.4, 7.5, 8.4], "optB88-vdW": [-0.93, 0.8, 6.1, 7.3, 8.2], "RPBE": [-0.69, 0.89, 5.1, 6.5, 7.5], "bonds_at_the_saddle": "N–H 1.42 Å", "log10_prefactor": 14.3}, {"step": "(CH3)3CN* → CH3C(CH3)N* + CH3*", "times": "3/4", "rev-vdW-DF2": [-0.13, 1.09, 1.8, 3.7, 5.1], "r²SCAN+rVV10": [-0.18, 1.15, 1.2, 3.2, 4.7], "optB88-vdW": [1.1, 1.6, 3.6, 5.0], "RPBE": [-0.31, 1.16, 1.0, 3.1, 4.6], "bonds_at_the_saddle": "C–C 2.19 Å", "log10_prefactor": 13.3}, {"step": "CH3C(CH3)CH3* → CH3C(CH2)CH3* + H*", "times": "1/4", "rev-vdW-DF2": [-1.21, 0.11, 12.6, 12.7, 12.8], "r²SCAN+rVV10": [-1.29, 0.18, 11.9, 12.1, 12.2], "optB88-vdW": [-1.13, 0.12, 12.5, 12.6, 12.7], "RPBE": [-0.89, 0.06, 13.0, 13.1, 13.1], "bonds_at_the_saddle": "C–H 1.47 Å", "log10_prefactor": 13.7}, {"step": "CH3C(CH2)CH3* → CH3C(CH2)CH3(g)", "times": "1/4", "rev-vdW-DF2": [1.93, 1.93, -2.0, 1.5, 3.9], "r²SCAN+rVV10": [2.23, 2.23, -5.2, -1.2, 1.7], "optB88-vdW": [1.9, 1.9, -1.7, 1.7, 4.1], "RPBE": [0.57, 0.57, 12.5, 13.1, 13.1], "log10_prefactor": 18.4}, {"step": "TaNI3* → TaNI2* + I*", "times": "5/3", "rev-vdW-DF2": [-0.57, 0.0, 12.2, 12.2, 12.2], "r²SCAN+rVV10": [-0.67, 0.0, 12.2, 12.2, 12.2], "optB88-vdW": [-0.6, 0.0, 12.2, 12.2, 12.2], "RPBE": [-0.55, 0.0, 12.3, 12.3, 12.3], "bonds_at_the_saddle": "Ta–I 3.37 Å", "log10_prefactor": 12.2}, {"step": "CH3C(CH3)N* → CH3C(CH2)N* + H*", "times": "3/4", "rev-vdW-DF2": [-1.12, 0.66, 6.8, 7.9, 8.6], "r²SCAN+rVV10": [-1.35, 0.65, 7.0, 8.0, 8.7], "optB88-vdW": [-1.04, 0.74, 6.1, 7.3, 8.1], "RPBE": [-0.67, 0.84, 4.9, 6.3, 7.3], "bonds_at_the_saddle": "C–H 1.54 Å", "log10_prefactor": 13.7}, {"step": "CH3C(CH2)N* → CH3CCH2* + N*", "times": "3/4", "rev-vdW-DF2": [-0.13, 1.61, -3.2, -0.3, 1.8], "r²SCAN+rVV10": [-0.15, 1.79, -5.1, -1.9, 0.4], "optB88-vdW": [1.48, -1.8, 0.9, 2.7], "RPBE": [-0.13, 1.34, -0.3, 2.1, 3.8], "bonds_at_the_saddle": "C–N 2.12 Å", "log10_prefactor": 13.9}, {"step": "TaNI2* → TaNI* + I*", "times": "5/3", "rev-vdW-DF2": [-0.14, 0.02, 11.8, 11.8, 11.8], "r²SCAN+rVV10": [-0.11, 0.08, 11.1, 11.3, 11.4], "optB88-vdW": [-0.08, 0.09, 11.1, 11.2, 11.4], "RPBE": [-0.15, 0.19, 10.0, 10.4, 10.6], "bonds_at_the_saddle": "Ta–I 3.95 Å", "log10_prefactor": 12.0}, {"step": "CH3CCH2* → CH2CCH2* + H*", "times": "3/4", "rev-vdW-DF2": [-0.84, 0.38, 10.1, 10.7, 11.0], "r²SCAN+rVV10": [-0.88, 0.39, 10.0, 10.5, 10.9], "optB88-vdW": [-0.86, 0.37, 10.2, 10.7, 11.1], "RPBE": [-0.78, 0.37, 10.2, 10.8, 11.1], "bonds_at_the_saddle": "C–H 1.61 Å", "log10_prefactor": 14.0}, {"step": "TaNI* → TaN* + I*", "times": "5/3", "rev-vdW-DF2": [-0.08, 0.24, 9.9, 10.3, 10.6], "r²SCAN+rVV10": [-0.05, 0.25, 9.8, 10.2, 10.6], "optB88-vdW": [-0.14, 0.15, 10.8, 11.1, 11.3], "RPBE": [0.12, 0.37, 8.5, 9.2, 9.7], "bonds_at_the_saddle": "Ta–I 3.04 Å", "log10_prefactor": 12.5}, {"step": "TaN* → TaN(s), as at a kink, with no saddle by assumption", "times": "5/3", "reaction_energy_eV": {"rev-vdW-DF2": -1.39, "r²SCAN+rVV10": -1.53, "optB88-vdW": -1.29, "RPBE": -1.14}}, {"step": "CH3* → CH2* + H*", "times": "3/4", "rev-vdW-DF2": [-0.65, 0.55, 7.3, 8.1, 8.7], "r²SCAN+rVV10": [-0.64, 0.57, 7.0, 7.9, 8.5], "optB88-vdW": [-0.59, 0.62, 6.5, 7.5, 8.2], "RPBE": [-0.4, 0.72, 5.5, 6.6, 7.4], "bonds_at_the_saddle": "C–H 1.47 Å", "log10_prefactor": 12.9}, {"step": "CH2* → CH* + H*", "times": "1/4", "rev-vdW-DF2": [-0.75, 0.37, 9.6, 10.2, 10.6], "r²SCAN+rVV10": [-0.84, 0.37, 9.6, 10.2, 10.6], "optB88-vdW": [-0.77, 0.36, 9.7, 10.3, 10.7], "RPBE": [-0.71, 0.38, 9.5, 10.1, 10.6], "bonds_at_the_saddle": "C–H 1.66 Å", "log10_prefactor": 13.5}, {"step": "CH2* + CH* → CH2CH*", "times": "1/4", "rev-vdW-DF2": [0.55, 1.72, -5.7, -2.4, -0.1], "r²SCAN+rVV10": [0.57, 1.85, -7.1, -3.6, -1.1], "optB88-vdW": [0.64, 1.67, -5.2, -2.0, 0.2], "RPBE": [0.74, 1.65, -4.9, -1.8, 0.4], "bonds_at_the_saddle": "C–C 2.55 Å", "log10_prefactor": 12.7}, {"step": "CH2CH* → C2H2* + H*", "times": "1/4", "rev-vdW-DF2": [-0.9, 0.38, 9.9, 10.6, 11.0], "r²SCAN+rVV10": [-0.91, 0.44, 9.3, 10.0, 10.6], "optB88-vdW": [-0.94, 0.33, 10.5, 11.0, 11.4], "RPBE": [-0.94, 0.32, 10.6, 11.1, 11.5], "bonds_at_the_saddle": "C–H 1.74 Å", "log10_prefactor": 13.9}, {"step": "C2H2* → CHC* + H*", "times": "1/4", "rev-vdW-DF2": [0.04, 1.29, 1.2, 3.3, 4.9], "r²SCAN+rVV10": [0.06, 1.4, 0.0, 2.4, 4.0], "optB88-vdW": [0.06, 1.29, 1.2, 3.3, 4.9], "RPBE": [1.41, -0.1, 2.3, 4.0], "bonds_at_the_saddle": "C–H 1.88 Å", "log10_prefactor": 14.7}, {"step": "CHC* → C2* + H*", "times": "1/4", "rev-vdW-DF2": [-0.42, 0.94, 4.3, 5.9, 7.0], "r²SCAN+rVV10": [-0.46, 0.95, 4.2, 5.8, 6.9], "optB88-vdW": [-0.46, 0.91, 4.6, 6.1, 7.2], "RPBE": [-0.35, 0.98, 3.8, 5.5, 6.7], "bonds_at_the_saddle": "C–H 1.67 Å", "log10_prefactor": 14.1}, {"step": "C2* + CH2* → CH2CC*", "times": "1/4", "rev-vdW-DF2": [0.0, 1.45, -2.7, 0.1, 2.0], "r²SCAN+rVV10": [0.1, 1.51, -3.3, -0.5, 1.5], "optB88-vdW": [0.0, 1.4, -2.2, 0.5, 2.3], "RPBE": [-0.12, 1.35, -1.7, 0.9, 2.7], "bonds_at_the_saddle": "C–C 2.32 Å", "log10_prefactor": 12.8}, {"step": "NH2* → NH* + H*", "times": "1/4", "rev-vdW-DF2": [-0.64, 1.0, 4.3, 5.8, 6.9], "r²SCAN+rVV10": [-0.66, 1.03, 3.9, 5.5, 6.7], "optB88-vdW": [-0.66, 1.06, 3.6, 5.3, 6.5], "RPBE": [-0.55, 1.1, 3.2, 4.9, 6.2], "bonds_at_the_saddle": "N–H 1.44 Å", "log10_prefactor": 14.6}, {"step": "NH* → H* + N*", "times": "1/4", "rev-vdW-DF2": [-0.04, 1.58, -2.6, 0.1, 2.0], "r²SCAN+rVV10": [-0.03, 1.64, -3.1, -0.3, 1.6], "optB88-vdW": [-0.07, 1.62, -3.0, -0.2, 1.8], "RPBE": [-0.02, 1.62, -2.9, -0.2, 1.8], "bonds_at_the_saddle": "N–H 1.46 Å", "log10_prefactor": 14.1}, {"step": "CH2CC* + H* → CH2CCH*", "times": "1/4", "rev-vdW-DF2": [-0.02, 1.04, 2.2, 4.1, 5.5], "r²SCAN+rVV10": [-0.1, 1.07, 2.0, 3.9, 5.3], "optB88-vdW": [0.01, 1.06, 2.0, 4.0, 5.3], "RPBE": [0.0, 1.04, 2.3, 4.2, 5.5], "bonds_at_the_saddle": "C–H 1.76 Å", "log10_prefactor": 13.3}, {"step": "CH2CCH* + H* → CH2CCH2*", "times": "1/4", "rev-vdW-DF2": [0.77, 1.23, 0.2, 2.5, 4.1], "r²SCAN+rVV10": [0.81, 1.28, -0.3, 2.0, 3.7], "optB88-vdW": [0.8, 1.23, 0.2, 2.5, 4.1], "RPBE": [0.74, 1.2, 0.5, 2.8, 4.3], "bonds_at_the_saddle": "C–H 1.64 Å", "log10_prefactor": 13.3}, {"step": "CH2CCH2* → CH2CCH2(g)", "rev-vdW-DF2": [3.44, 3.44, -18.1, -11.8, -7.4], "r²SCAN+rVV10": [3.84, 3.84, -22.4, -15.3, -10.4], "optB88-vdW": [3.39, 3.39, -17.6, -11.4, -7.0], "RPBE": [2.33, 2.33, -6.2, -2.0, 1.0], "log10_prefactor": 18.5}, {"step": "H* + I* → HI*", "times": "5", "rev-vdW-DF2": [2.51, 2.7, -14.9, -9.9, -6.5], "r²SCAN+rVV10": [2.71, 2.9, -17.0, -11.7, -8.0], "optB88-vdW": [2.54, 2.75, -15.4, -10.4, -6.8], "RPBE": [2.45, 2.72, -15.1, -10.1, -6.6], "bonds_at_the_saddle": "I–H 1.76 Å", "log10_prefactor": 13.8}, {"step": "HI* → HI(g)", "times": "5", "rev-vdW-DF2": [1.12, 1.12, 3.5, 5.5, 6.9], "r²SCAN+rVV10": [1.23, 1.23, 2.4, 4.6, 6.1], "optB88-vdW": [1.15, 1.15, 3.2, 5.3, 6.7], "RPBE": [0.52, 0.52, 9.9, 10.8, 11.4], "log10_prefactor": 15.4}]}]}, "competing_reactions": {"fastest_steps_of_each_reactant_and_ligand": {"(CH3)3CNH2*": [{"step": "(CH3)3CNH2* → (CH3)3CNH* + H*", "values": "as above"}, {"step": "(CH3)3CNH2* → CH3C(CH3)CH3* + NH2*", "values": "as above"}, {"step": "(CH3)3CNH2* → (CH3)3CNH2(g)", "rev-vdW-DF2": [1.96, 1.96, -2.6, 0.8, 3.2], "r²SCAN+rVV10": [2.16, 2.16, -4.7, -0.9, 1.7], "optB88-vdW": [2.07, 2.07, -3.8, -0.1, 2.4], "RPBE": [1.05, 1.05, 7.1, 8.8, 10.0], "log10_prefactor": 18.0}]}, "the_precursor_alone": {"about": "One dose and purge of the precursor on the clean face at 400 °C, in rev-vdW-DF2's simulation.", "gases_given_off_less_taken_up_per_nm2": {"TaI5(g)": -550, "TaI4(g)": 550, "I2(g)": 280, "I(g)": 0.8}, "left_on_each_nm2": {"I*": 3.5, "TaNI3*": 0.58}, "doubt": "For its gases to leave at 400 °C, the model's crowding has to weaken their binding: TaI4's by at least 2.8 eV, I2's by at least 3.1 eV and I's by at least 1.8 eV. On a real face they may stay, or react in another way.", "one_of_its_routes": "TaI5(g) → TaI4(g) + 1/2 I2(g)", "steps": [{"step": "TaI5(g) → TaI2* + 3 I*", "values": "as above"}, {"step": "TaI2* + I* → TaI3*", "rev-vdW-DF2": [0.19, 0.22, 10.0, 10.4, 10.7], "r²SCAN+rVV10": [0.2, 10.1, 10.5, 10.8], "optB88-vdW": [0.18, 0.2, 10.2, 10.6, 10.8], "RPBE": [0.24, 0.28, 9.4, 9.9, 10.2], "bonds_at_the_saddle": "Ta–I 3.30 Å", "log10_prefactor": 12.3}, {"step": "TaI3* + I* → TaI4*", "note": "Its lowest proposed path had no saddle. Any further barrier is the height of a pose on that path over the lowest one. In DFT further bonds parted beyond its top.", "rev-vdW-DF2": [1.52, 1.52, -3.2, -0.3, 1.8], "r²SCAN+rVV10": [1.59, 1.59, -3.9, -0.9, 1.2], "optB88-vdW": [1.43, 1.43, -2.3, 0.5, 2.4], "RPBE": [1.29, 1.29, -0.7, 1.8, 3.5], "log10_prefactor": 13.1}, {"step": "TaI4* → TaI4(g)", "rev-vdW-DF2": [5.47, 5.47, -39.1, -29.1, -22.2], "r²SCAN+rVV10": [5.76, 5.76, -42.2, -31.7, -24.4], "optB88-vdW": [5.49, 5.49, -39.4, -29.4, -22.4], "RPBE": [3.37, 3.37, -16.8, -10.7, -6.5], "log10_prefactor": 19.0}, {"step": "2 I* → I2(g)", "times": "1/2", "note": "No minimum was found for I2*, whose pieces stand for it.", "rev-vdW-DF2": [5.37, 5.37, -40.9, -31.1, -24.2], "r²SCAN+rVV10": [5.88, 5.88, -46.3, -35.6, -28.0], "optB88-vdW": [5.44, 5.44, -41.7, -31.7, -24.7], "RPBE": [4.41, 4.41, -30.7, -22.6, -17.0], "log10_prefactor": 16.1}]}, "by_thermodynamics": {"about": "Each reactant's most favourable overall reaction by itself or with the film, whatever its rate, among the calculated solids and this network's gases, by rev-vdW-DF2's free energy at 300 °C.", "TaI5": {"reaction": "TaI5(g) → TaI5(s)", "electronic energy, and free energy at 200, 300 and 400 °C with each gas at 1 bar, in eV": {"rev-vdW-DF2": [-1.25, -0.3, -0.11, 0.06], "r²SCAN+rVV10": [-1.37, -0.42, -0.23, -0.05], "optB88-vdW": [-1.54, -0.59, -0.4, -0.22], "RPBE": [0.67, 1.62, 1.8, 1.98]}, "agreement": "The functionals disagree on the sign at 300 °C, where they differ by up to 2.20 eV, or 346% of its mean size."}, "(CH3)3CNH2": {"reaction": "5 TaN(s) + (CH3)3CNH2(g) → Ta5N6(s) + 5/4 C(s) + 11/4 CH4(g)", "electronic energy, and free energy at 200, 300 and 400 °C with each gas at 1 bar, in eV": {"rev-vdW-DF2": [-1.38, -2.75, -2.98, -3.21], "r²SCAN+rVV10": [-1.36, -2.74, -2.97, -3.19], "optB88-vdW": [-1.55, -2.92, -3.15, -3.38], "RPBE": [-1.31, -2.68, -2.91, -3.14]}, "agreement": "The functionals agree on the sign at 300 °C, where they differ by up to 0.24 eV, or 8% of its mean size."}}, "decomposition_in_the_gas": {"method": "Single points in Gaussian bases in our DFT code, on PBE0-D3(BJ) structures, for the single steps that a search with the learned potential OrbMol-v2 found likeliest. Saddles have transition-state theory's rates, and bonds that break without one a ceiling, from rejoining at every collision. The rates are for 10 Pa of the vapour in 100 Pa of N2, and are forward ones alone, so less is lost where the products rejoin. Surfaces, chains and routes of several steps aren't counted, and can be far faster. Against 5 measured rates of silanes' and aluminium alkyls' eliminations at high pressure, the rates were off by a mean factor of 18.1 in ωB97M-V, 19.8 in PBE0-D3(BJ) and 86.0 in r²SCAN-D4. As free-energy barriers, in ωB97M-V, 8 differences between them of over 0.2 eV (0.68 on average) were 29% off, and 100% had the right sign. So ωB97M-V missed our pass mark (tenfold, with differences under 50% off and 85% right in sign). No transition metal's rate was checked, nor the slowing at low pressure. These rates aren't in the simulation.", "TaI5": {"fastest_at_400_°C": "TaI5 → TaI4 + I", "doubts": ["Some of these results are doubtful; see the notes after them."], "log10 of a ceiling on the calculated channels' forward rate per second at 200, 300 and 400 °C": {"ωB97M-V": [-0.5, 1.7, 3.1], "PBE0-D3(BJ)": [-3.6, -0.6, 1.3], "r²SCAN-D4": [-3.6, -0.6, 1.3], "ωB97M(2)": [-3.8, -0.8, 1.2], "CCSD(T)": [-3.2, -0.3, 1.5]}, "notes_on_the_results": {"doubts": ["ωB97M-V's energy of TaI5 → TaI4 + I is 31 kJ/mol below CCSD(T)'s 212 (both electronic), so the main value is unsure."]}}, "(CH3)3CNH2": {"fastest_at_400_°C": "(CH3)3CNH2 → CH3C(CH3)NH2 + CH3", "log10 of a ceiling on the calculated channels' forward rate per second at 200, 300 and 400 °C": {"ωB97M-V": [-17.9, -11.6, -7.0], "PBE0-D3(BJ)": [-16.1, -9.9, -5.6], "r²SCAN-D4": [-13.8, -7.9, -3.9], "ωB97M(2)": [-18.6, -12.3, -7.6], "CCSD(T)": [-18.3, -11.8, -7.1]}}}}, "simulated_growth": {"about": "Simulated every 25 °C. Growth is the metal's atoms a nm² in the last cycle, and counts from 0.15. It's unlimited, as in chemical vapour deposition, if it's over 30 or if a dose of the precursor by itself still deposits over a quarter as much after 200 to 1,900 s of it, on the shared steps, which lack any traps or routes that this cycle's add. That deposit may then still be changing, by tenfold or more. What one reactant deposits otherwise is named at about that share, and etching is a net loss of the metal. Such rates assume an endless supply of gas. Self-limited growth needn't be saturated, since the cycle may clear the residues that stop a reactant by itself. A window is where growth is self-limited, the metal's share of the deposit is within 9 at.% of the film's, the precursor doesn't go on depositing with its residues, and no foreign solid is named. One is named only if it's favoured at the end of every dose (in unlimited growth, of the precursor's), among the elements and the incomplete set of compounds, nearly all binary, that were calculated. The face also has to hold over one atom a nm² of each of its foreign elements, even if only in whole ligands, so a solid may be favoured within a window too. Of several, the one that gains most for each of its atoms is named, though another may be more stable. Wherever growth passed those tests as self-limited, up to five cycles were also run with the precursor's dose 100 times as long, and likewise with that of any co-reactant with Al or Zn. The precursor's part of a deposit is its metal, and that co-reactant's is all the rest. Unless that part was then under 4.5 atoms a nm², or under 7.5 times the usual growth, whole runs followed with the dose 10 and 100 times as long, and one that swings gives its mean. A rise from one length to the next is steep if each usual dose's length adds over 0.15 atoms a nm², and over a quarter of the usual growth. Growth doesn't count as self-limited where that part passes 45 atoms a nm² (80 for the precursor on a metal, with a co-reactant of Si or B, or with one of Al or Zn where the precursor alone deposits under 0.15) with or after a steep rise, even if it then levels off. Where the hundredfold dose gave under 45, but over 13.5 and over 22.5 times the usual growth, a dose 1,000 times as long was run too, which counts only if its own rise is steep. All those runs start from the clean face, which a longer dose can poison sooner, so a rise can be missed. The amounts are given up to 400 °C, and not for the further runs. All four functionals put every checked deposition from a halide, a carbonyl or RuO4 too far uphill, by about half of its enthalpy's mean size, so a lack of growth, or etching, may be false even where they agree.", "doubt": "On a nitride the model has only some of the states through which a real cycle may run, and the metal has to lose its halogens and organic ligands before it joins the film. That can decide the outcome, so a lack of growth may be false. TaI4 leaves as fast as its vapour pressure in the model allows at 150 °C in rev-vdW-DF2; 200 to 225 °C in optB88-vdW. That rate is an upper bound, and the pressure can be several powers of ten off, so any etching, onset or end of growth there is unsure. In rev-vdW-DF2 TaI5's dose is over 10,000 times its vapour pressure at 50 °C, so it would probably just condense there. The model doesn't let it, so any growth there may be false.", "rev-vdW-DF2": {"outcomes": {"50 °C": "no growth of TaN, with solid Ta3I7 favoured", "75 to 200 °C": "no growth of TaN", "225 to 650 °C": "no growth of TaN, with solid C favoured"}, "°C": [100, 150, 200, 250, 300, 350, 400], "Ta in a cycle": [0, 0, 0, 0, 0.011, 0, 0], "N in a cycle": [0, 0, 0, 0, 0.011, 0, 0], "Ta from the precursor alone": [0, 0, 0, -0.036, 0, 0.0058, 0.016], "still_changing_in_the_last_cycle": "300 to 325 °C", "at_400_°C_where_the_cycles_give_no_growth": {"left_on_each_nm2": {"CH2CC*": 5.0, "N*": 0.52}}}, "r²SCAN+rVV10": {"outcomes": {"50 to 200 °C": "no growth of TaN, with solid Ta3I7 favoured", "225 to 250 °C": "no growth of TaN", "275 to 650 °C": "no growth of TaN, with solid C favoured"}, "°C": [100, 150, 200, 250, 300, 350, 400], "Ta in a cycle": [0, 0, 0, 0, 0, 0, 0], "N in a cycle": [0, 0, 0, 0, 0, 0, 0], "Ta from the precursor alone": [0, 0, 0, 0, -0.057, 0, -0.006], "still_changing_in_the_last_cycle": "275 and 350 °C", "at_400_°C_where_the_cycles_give_no_growth": {"left_on_each_nm2": {"CH2CC*": 5.0, "N*": 3.1}}}, "optB88-vdW": {"outcomes": {"50 to 75 °C": "no growth of TaN, with solid TaI5 favoured", "100 °C": "no growth of TaN, with solid Ta3I7 favoured", "125 to 150 °C": "no growth of TaN", "175 to 650 °C": "no growth of TaN, with solid C favoured"}, "°C": [100, 150, 200, 250, 300, 350, 400], "Ta in a cycle": [0, 0, 0, 0, 0.01, 0, 0], "N in a cycle": [0, 0, 0, 0, 0.011, 0, 0], "Ta from the precursor alone": [0, 0, -0.019, -0.01, 0, -0.016, 0], "still_changing_in_the_last_cycle": "325 °C", "at_400_°C_where_the_cycles_give_no_growth": {"left_on_each_nm2": {"CH2CC*": 5.0, "N*": 2.1}}}, "RPBE": {"outcomes": {"50 to 350 °C": "no growth of TaN", "375 to 650 °C": "no growth of TaN, with solid C favoured"}, "°C": [100, 150, 200, 250, 300, 350, 400], "Ta in a cycle": [0, -0.0085, 0, 0, 0, 0, 0], "N in a cycle": [0, -0.0085, 0, 0, 0, 0, 0], "Ta from the precursor alone": [0, -0.01, 0, 0, 0, 0, -0.0052], "still_changing_in_the_last_cycle": "150 and 425 to 450 °C", "at_400_°C_where_the_cycles_give_no_growth": {"left_on_each_nm2": {"I*": 1.9, "C2*": 1.5, "N*": 0.56, "CH*": 0.21}, "most_limiting_step": "None was confirmed. Making 2 I* → I2(g) ten times faster both ways raises the growth a few cycles later from 0.0021 to 0.04, the most of 19 tried that pile up no residue, but that gain fades. Over the last 20 of 200 more cycles the mean growth is 0.0072 with that haste, and 0.012 without. No other step was followed so long."}}, "rev-vdW-DF2, if every adsorbate crowds every other": {"50 °C": "no growth of TaN, with solid TaI5 favoured", "75 to 375 °C": "no growth of TaN", "400 to 500 °C": "no growth of TaN, with solid C favoured", "525 °C": "self-limited growth, off the film's composition, with solid C favoured", "550 to 650 °C": "growth, off the film's composition, with solid C favoured; the deposit rises steeply with a longer dose of TaI5, to several layers"}, "rev-vdW-DF2, if a metal atom can join or leave the film with one halogen, as at a kink": {"50 °C": "no growth of TaN, with solid Ta3I7 favoured", "75 to 175 °C": "no growth of TaN", "200 to 650 °C": "no growth of TaN, with solid C favoured"}}, "one_simulated_cycle": {"about": "Cycle 100 of rev-vdW-DF2's simulation at 400 °C, on each nm². Only the largest amounts are given.", "doses": [{"dose": "TaI5", "gases_given_off_less_taken_up": {}, "left_after_its_purge": {"CH2CC*": 5.0, "N*": 0.52}, "change_in_solids": {}}, {"dose": "(CH3)3CNH2", "gases_given_off_less_taken_up": {}, "left_after_its_purge": {"CH2CC*": 5.0, "N*": 0.52}, "change_in_solids": {}}]}, "simulated_window_up_to_400_°C": {"rev-vdW-DF2": "none", "r²SCAN+rVV10": "none", "optB88-vdW": "none", "RPBE": "none", "agreement": "No functional has one.", "rev-vdW-DF2, if every adsorbate crowds every other": "none", "rev-vdW-DF2, if the steps whose tops weren't found have no barrier": "none", "rev-vdW-DF2, if a metal atom can join or leave the film with one halogen, as at a kink": "none"}}